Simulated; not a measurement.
{"material": "amorphous SiO₂/largely crystalline HfO₂ with an oxide layer of 75% Ge and 25% Ba", "family": "dipole layers between amorphous silica and largely crystalline hafnia", "design": {"dopant": "Ba", "codopant": "Ge", "share": 75}, "added_cations_1e14_per_cm2": {"Ba": 1.81, "Ge": 5.44}, "method": "Learned potentials made this structure. NEP89 quenched the two films, and PET-MAD relaxed them, and then, with every mass set to 25 u, melted the middle of the stack at 5000 K, held it at 3200 K for 4.5 ps, cooled it to 1400 K in 9 ps and then to 100 K, and relaxed it. r²SCAN at 500 eV (PAW, Γ point, dipole correction) then relaxed it for up to 12 steps, towards 0.12 eV/Å. Atoms tagged 0 stayed where the potentials put them, and those tagged 2 moved as one body. The undoped stacks' and crystalline oxides' values were calculated beforehand in the DFT code, with the same PAW files. A threshold shift is the vacuum step of a blank, which is the same stack with a layer of HfO₂, less this stack's.", "check_against_measurements": "This method missed its check: for six elements, differences between mean shifts were 0.32 V off, where 0.25 was allowed and predicting no change gives 0.44. That supports a large change's direction, and not its size. The other quantities are unchecked. No measured shift was compared for Ba. No measured shift was compared for Ge.", "limits": "There is no silicon channel, gate metal or fixed charge, and the layer was put at the interface by hand. The potentials have no explicit long-range electrostatics. PET-MAD's energies favour large dipoles more than r²SCAN's do, so it probably exaggerates differences between layers. The slab's free faces can set its gap. The melt's height is fixed by an assumed volume for each oxide, which the added thickness mostly repeats.", "note": "This is one small glass. Its step scatters from glass to glass by 0.6 to 1.2 V, depending on the layer, so only the mean of many is a prediction. A state's shares are as the DFT code divides it among the atoms, and another division would give other shares.", "zero_of_the_shifts": "The blank only adds HfO₂ to HfO₂, which should shift nothing, yet its vacuum step lies 0.26 ± 0.05 V from that of the stack with no layer, for an unknown cause. So the zero of these shifts is unsure by about that much, and those from the blank were mostly more negative than the measured ones.", "threshold_shift_of_all_cells_V": {"mean": -0.513, "standard_error": 0.077, "cells": 126, "mean_from_the_stack_with_no_layer": -0.243}, "r2SCAN": {"vacuum_step_hafnia_less_silica_eV": -0.587, "slab_gap_eV": 4.044, "highest_filled_state_shares": {"O": 0.95, "Si": 0.0, "Hf": 0.05, "Ge": 0.0, "Ba": 0.0}, "lowest_empty_state_shares": {"O": 0.64, "Si": 0.05, "Hf": 0.04, "Ge": 0.22, "Ba": 0.05}, "threshold_shift_V": -0.938, "largest_force_left_eV_per_angstrom": 0.066, "dopants": {"Ba": {"effective_coordination_number": 4.82, "oxygen_bond_angstrom": 2.724, "share_of_its_oxygens_on_Si": 0.0, "share_of_its_oxygens_on_Hf": 0.8}, "Ge": {"effective_coordination_number": 4.17, "oxygen_bond_angstrom": 1.772, "share_of_its_oxygens_on_Si": 0.35, "share_of_its_oxygens_on_Hf": 0.45}}, "Si_O_Si_bridges": 44, "oxygens_on_one_Si": 8, "O_O_bonds": 0}, "structure_from_the_learned_potentials": {"cell_angstrom": [10.5, 10.5, 29.0], "elements": "O Si Si O O O Si O O O O Si O Si Si O Si Si O O O Si Si O O O O O O O O O Si O O O Si Si O O O Si O O O O Si O Si O Si O O O O Si O O Si Si O O Si Si O O Si O Si O O O Hf O O Hf O O Hf O O O Hf Hf Hf O O Hf O O Hf O O Hf O O O Hf O O O O O O Hf Hf O O O O O O O O O O O Hf Hf O O O O O O Hf Hf O O Hf O O Hf Hf Hf O O O O Hf O Hf Hf Hf O Ge Ba Ge O O O O O O O Ge O O O O Ge O O Ge Ba Ge", "tags": "1101111001111010111110111011011110010100000000110000011001111100100100001221221122211221221112221111111221112112122212211121221222112222211112211111111111111111111111", "positions_angstrom": [[1.778, 2.62, 9.39], [2.03, 8.308, 9.223], [0.545, 3.571, 8.703], [10.085, 2.546, 12.643], [10.377, 4.36, 9.943], [7.576, 2.482, 11.759], [4.251, 4.474, 12.316], [4.433, 6.752, 5.116], [5.133, 9.379, 5.612], [8.989, 9.088, 10.335], [4.856, 5.493, 9.352], [9.514, 5.524, 10.638], [8.558, 0.37, 12.816], [8.955, 9.348, 6.753], [3.735, 9.921, 10.97], [5.259, 4.156, 5.172], [2.229, 6.928, 15.674], [10.157, 8.28, 11.181], [2.443, 7.531, 14.159], [4.59, 1.953, 9.508], [8.465, 4.938, 11.73], [8.358, 6.497, 8.006], [3.717, 7.484, 13.146], [5.849, 4.513, 11.999], [3.416, 3.57, 11.246], [4.256, 7.725, 7.553], [8.774, 6.436, 9.531], [2.451, 5.325, 15.593], [6.817, 6.023, 7.93], [0.726, 0.302, 13.967], [10.065, 8.577, 12.77], [10.354, 6.668, 11.354], [5.659, 0.678, 9.311], [9.848, 2.943, 7.729], [9.446, 10.3, 7.967], [3.656, 8.817, 12.18], [4.066, 5.213, 5.55], [3.14, 2.265, 10.292], [5.896, 3.523, 7.582], [5.955, 1.586, 5.657], [10.474, 4.151, 5.439], [6.244, 3.152, 6.036], [1.408, 8.662, 7.79], [2.59, 8.597, 5.549], [10.284, 9.016, 5.827], [8.441, 7.936, 7.326], [7.2, 3.988, 11.347], [9.543, 1.143, 10.436], [6.064, 0.06, 6.27], [7.864, 3.404, 5.85], [1.165, 8.214, 6.256], [2.559, 4.74, 5.102], [1.379, 4.453, 7.606], [7.3, 0.625, 9.397], [8.885, 3.154, 18.242], [1.242, 4.994, 6.054], [0.971, 6.608, 6.085], [2.544, 6.749, 9.194], [8.956, 1.643, 11.883], [8.814, 0.012, 9.49], [5.287, 10.241, 10.603], [7.087, 4.056, 9.74], [9.262, 3.897, 6.514], [3.867, 6.323, 8.343], [1.017, 8.68, 10.421], [5.434, 0.229, 7.77], [4.122, 8.143, 5.955], [3.249, 9.284, 9.569], [6.134, 4.733, 8.644], [9.126, 5.378, 7.156], [7.634, 10.082, 6.113], [3.843, 5.244, 7.149], [3.796, 2.428, 18.631], [5.534, 7.738, 22.081], [5.533, 10.462, 21.887], [0.418, 2.445, 18.468], [9.033, 7.738, 22.079], [7.285, 5.252, 23.842], [0.415, 7.634, 18.401], [7.242, 3.825, 20.042], [9.036, 10.461, 21.888], [0.283, 2.811, 23.892], [9.033, 3.959, 23.469], [8.973, 4.896, 19.745], [7.061, 2.316, 18.561], [3.782, 5.253, 23.842], [9.032, 2.488, 22.079], [3.786, 7.647, 18.648], [3.783, 8.061, 23.894], [7.283, 2.81, 23.898], [9.136, 10.111, 19.687], [3.788, 9.111, 20.089], [8.815, 6.026, 18.086], [9.035, 9.208, 23.471], [0.284, 8.06, 23.894], [0.284, 0.003, 23.845], [0.318, 9.068, 19.982], [2.041, 5.019, 19.803], [6.796, 7.58, 16.29], [7.316, 9.085, 19.904], [7.296, 6.371, 20.19], [2.097, 8.862, 18.244], [2.134, 1.207, 18.296], [0.282, 5.253, 23.842], [2.034, 3.958, 23.469], [7.265, 7.578, 18.438], [3.8, 6.376, 20.276], [5.473, 6.338, 18.304], [7.283, 0.001, 23.844], [0.224, 1.126, 20.197], [3.779, 3.856, 20.078], [9.035, 5.212, 21.885], [5.314, 1.037, 18.252], [2.034, 10.461, 21.887], [5.534, 5.212, 21.886], [5.534, 2.487, 22.082], [7.327, 1.093, 20.129], [5.534, 3.959, 23.469], [7.283, 6.623, 22.369], [2.131, 6.355, 18.36], [8.992, 9.636, 15.317], [0.225, 6.372, 20.119], [2.034, 2.487, 22.08], [7.585, 0.72, 17.218], [3.784, 2.811, 23.895], [3.783, 1.372, 22.37], [5.538, 4.987, 19.791], [7.284, 8.06, 23.896], [2.033, 5.212, 21.886], [2.034, 9.208, 23.47], [10.07, 0.582, 17.838], [3.786, 1.134, 20.268], [0.283, 6.622, 22.368], [5.534, 9.209, 23.471], [0.282, 1.372, 22.369], [2.033, 7.739, 22.078], [3.783, 0.002, 23.846], [0.296, 3.86, 19.901], [9.076, 8.621, 18.183], [2.04, 10.266, 19.751], [5.691, 5.147, 15.572], [7.283, 1.373, 22.371], [3.783, 6.623, 22.368], [5.528, 10.174, 19.778], [3.736, 7.407, 16.404], [5.348, 6.857, 15.697], [5.607, 10.333, 15.9], [9.712, 9.93, 13.746], [2.196, 3.708, 18.142], [5.07, 7.622, 14.084], [2.944, 0.86, 11.172], [0.846, 7.373, 16.33], [3.748, 6.041, 12.371], [5.524, 3.58, 18.231], [9.399, 1.877, 15.251], [0.323, 2.006, 14.15], [1.673, 2.972, 14.498], [4.154, 3.732, 13.743], [0.347, 3.5, 16.645], [6.293, 2.46, 15.469], [4.988, 3.529, 15.264], [5.47, 8.862, 18.184], [3.645, 2.901, 16.302], [9.088, 0.541, 16.397], [8.56, 4.566, 15.916], [2.008, 3.734, 16.132]]}, "structure_after_r2SCAN": {"cell_angstrom": [10.5, 10.5, 29.0], "elements": "O Si Si O O O Si O O O O Si O Si Si O Si Si O O O Si Si O O O O O O O O O Si O O O Si Si O O O Si O O O O Si O Si O Si O O O O Si O O Si Si O O Si Si O O Si O Si O O O Hf O O Hf O O Hf O O O Hf Hf Hf O O Hf O O Hf O O Hf O O O Hf O O O O O O Hf Hf O O O O O O O O O O O Hf Hf O O O O O O Hf Hf O O Hf O O Hf Hf Hf O O O O Hf O Hf Hf Hf O Ge Ba Ge O O O O O O O Ge O O O O Ge O O Ge Ba Ge", "tags": "1101111001111010111110111011011110010100000000110000011001111100100100001221221122211221221112221111111221112112122212211121221222112222211112211111111111111111111111", "positions_angstrom": [[1.795, 2.67, 9.407], [2.052, 8.354, 9.217], [0.545, 3.571, 8.703], [10.118, 2.694, 12.455], [10.396, 4.431, 9.915], [7.561, 2.554, 11.735], [4.28, 4.574, 12.331], [4.433, 6.752, 5.116], [5.133, 9.379, 5.612], [9.021, 9.179, 10.367], [4.854, 5.486, 9.345], [9.543, 5.593, 10.638], [8.631, 0.477, 12.696], [8.955, 9.348, 6.753], [3.729, 9.992, 10.889], [5.259, 4.156, 5.172], [1.981, 7.359, 15.472], [10.189, 8.37, 11.216], [2.227, 7.771, 13.906], [4.609, 2.013, 9.495], [8.471, 5.005, 11.707], [8.358, 6.497, 8.006], [3.622, 7.609, 13.083], [5.87, 4.65, 11.951], [3.467, 3.621, 11.274], [4.256, 7.725, 7.553], [8.812, 6.496, 9.518], [2.339, 5.765, 15.454], [6.817, 6.023, 7.93], [0.715, 0.594, 13.992], [10.155, 8.735, 12.792], [10.318, 6.75, 11.411], [5.672, 0.731, 9.293], [9.848, 2.943, 7.729], [9.446, 10.3, 7.967], [3.62, 8.852, 12.018], [4.066, 5.213, 5.55], [3.169, 2.337, 10.301], [5.896, 3.523, 7.582], [5.955, 1.586, 5.657], [10.474, 4.151, 5.439], [6.244, 3.152, 6.036], [1.408, 8.662, 7.79], [2.59, 8.597, 5.549], [10.284, 9.016, 5.827], [8.441, 7.936, 7.326], [7.204, 4.064, 11.324], [9.551, 1.262, 10.324], [6.064, 0.06, 6.27], [7.864, 3.404, 5.85], [1.165, 8.214, 6.256], [2.559, 4.74, 5.102], [1.379, 4.453, 7.606], [7.309, 0.674, 9.368], [8.597, 3.763, 17.924], [1.242, 4.994, 6.054], [0.971, 6.608, 6.085], [2.578, 6.795, 9.217], [8.979, 1.758, 11.778], [8.823, 0.064, 9.474], [5.293, 10.288, 10.564], [7.116, 4.079, 9.717], [9.262, 3.897, 6.514], [3.867, 6.323, 8.343], [1.042, 8.703, 10.417], [5.434, 0.229, 7.77], [4.122, 8.143, 5.955], [3.228, 9.41, 9.469], [6.134, 4.733, 8.644], [9.126, 5.378, 7.156], [7.634, 10.082, 6.113], [3.843, 5.244, 7.149], [3.477, 3.02, 18.425], [5.211, 8.389, 21.798], [5.21, 11.112, 21.605], [0.082, 3.047, 18.199], [8.71, 8.388, 21.797], [6.962, 5.902, 23.56], [0.075, 8.22, 18.154], [6.905, 4.442, 19.661], [8.713, 11.112, 21.606], [-0.04, 3.462, 23.61], [8.71, 4.609, 23.187], [8.645, 5.481, 19.477], [6.733, 2.926, 18.093], [3.46, 5.903, 23.56], [8.709, 3.138, 21.797], [3.419, 8.304, 18.399], [3.46, 8.711, 23.612], [6.96, 3.461, 23.615], [8.794, 10.768, 19.429], [3.444, 9.761, 19.817], [8.57, 6.657, 17.843], [8.712, 9.858, 23.188], [-0.039, 8.711, 23.611], [-0.039, 0.653, 23.562], [-0.022, 9.687, 19.723], [1.719, 5.62, 19.543], [6.553, 8.217, 16.12], [7.007, 9.709, 19.669], [6.918, 6.987, 19.878], [1.737, 9.471, 17.971], [1.815, 1.815, 18.047], [-0.04, 5.903, 23.56], [1.711, 4.608, 23.186], [7.004, 8.236, 18.199], [3.537, 7.016, 19.979], [5.111, 6.917, 17.846], [6.96, 0.651, 23.562], [-0.097, 1.77, 19.939], [3.461, 4.489, 19.844], [8.712, 5.862, 21.602], [4.991, 1.632, 17.965], [1.711, 11.111, 21.605], [5.211, 5.863, 21.604], [5.211, 3.138, 21.799], [7.01, 1.738, 19.778], [5.211, 4.609, 23.187], [6.96, 7.274, 22.086], [1.807, 6.961, 18.126], [8.938, 9.93, 15.238], [-0.094, 6.996, 19.861], [1.711, 3.137, 21.797], [7.345, 1.061, 17.036], [3.461, 3.462, 23.613], [3.46, 2.022, 22.088], [5.209, 5.612, 19.484], [6.961, 8.71, 23.614], [1.71, 5.862, 21.604], [1.711, 9.858, 23.188], [9.82, 1.144, 17.634], [3.482, 1.749, 20.012], [-0.04, 7.273, 22.086], [5.212, 9.859, 23.188], [-0.041, 2.023, 22.087], [1.71, 8.389, 21.795], [3.46, 0.652, 23.563], [-0.03, 4.482, 19.623], [8.767, 9.244, 17.928], [1.683, 10.878, 19.486], [5.554, 5.644, 15.445], [6.96, 2.023, 22.088], [3.46, 7.274, 22.086], [5.227, 10.817, 19.518], [3.394, 7.993, 16.217], [5.094, 7.302, 15.821], [5.325, 10.778, 15.689], [9.776, 10.122, 13.718], [1.879, 4.296, 17.891], [4.868, 7.871, 14.087], [2.968, 0.93, 11.157], [0.558, 7.802, 16.05], [3.725, 6.113, 12.395], [5.146, 4.208, 17.957], [9.215, 2.202, 15.022], [0.228, 2.298, 14.057], [1.572, 3.317, 14.326], [4.301, 3.809, 13.755], [0.099, 4.0, 16.305], [6.297, 3.085, 15.82], [4.902, 4.014, 15.4], [5.156, 9.447, 17.971], [3.436, 3.343, 16.188], [8.854, 0.911, 16.205], [8.45, 5.28, 15.632], [1.805, 4.183, 15.917]]}, "run_times": ["melt and quench of 2 cells with the learned potential PET-MAD, 64 runs (166 atoms): 2,185 to 6,612 s each on 4 vCPUs (AMD EPYC, Intel Xeon).", "r²SCAN relaxation, 128 runs (166 atoms): 106 to 1,053 s each on 16 vCPUs (AMD EPYC, Intel Xeon).", "HSE06 single point, 4 runs (166 atoms): 388 to 528 s each on 16 vCPUs (AMD EPYC)."]}